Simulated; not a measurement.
{"formula": "TaV4B6", "space_group": "Cmmm", "property": "surface energy and work function", "of": {"face": "(0 0 1)", "terminations": ["TaV2B2, with V2B4 at 1.55 Å beneath it as cut", "V2B4, with TaV2B2 at 1.55 Å beneath it as cut"]}, "method": {"name": "r²SCAN on a slab", "program": "dft", "known_error": "In our r²SCAN tests, work functions were 0.2 eV too low on average and up to 0.7 (37 faces of 16 crystals), and five elements' mean surface energies within 21% of measurement; compounds' are untested."}, "notes": ["The surface stress is rough: in our test on one face of a metal, it went from 0.8 to 1.9 N/m with the mesh and the thickness.", "The cut breaks 37.4 V–B (2.23 to 2.28 Å), 24.9 V–V (2.72 to 3.11 Å), 18.7 Ta–B (2.35 to 2.44 Å) and 3.1 Ta–Ta (3.11 Å) bonds per nm², for the two new faces together.", "The slab's two sides differ, so its energy and stress are their means, and any pair of numbers is in the order of the terminations.", "The slab is bare and stoichiometric. A learned potential (PET-OMat) chose its cut and starting positions, from which r²SCAN relaxed it, with its middle held. A reconstruction may have been missed, and no other thickness was tried.", "The values leave out spin–orbit coupling."], "structure": {"cell": {"a": 3.006, "b": 21.34, "c": 3.106}, "sites": [["Ta", "2a", 0, 0, 0], ["V", "4i", 0, 0.3815, 0], ["V", "4j", 0, 0.1957, 0.5], ["B", "4i", 0, 0.2737, 0], ["B", "4j", 0, 0.0883, 0.5], ["B", "4j", 0, 0.4563, 0.5]], "relaxed_in": "r²SCAN", "starting_structure": "a calculated one from the Open Quantum Materials Database", "slab": {"atoms": 44, "thickness_A": 12.4, "surface_cell": {"a": 3.01, "b": 10.78, "gamma": 98.0}}}, "values": {"mean_surface_energy_J_per_m2": 4.27, "work_function_eV": [4.51, 4.64], "mean_tensile_surface_stress_averaged_over_directions_N_per_m": 2.1, "outer_atoms_move_out_from_slab_middle_A": [{"Ta": 0.01, "B": -0.16, "V": -0.13}, {"B": {"least": -0.07, "greatest": 0.09}, "V": -0.15}]}, "ground_state": {"method": "r²SCAN", "program": "dft", "energy_above_hull_meV_per_atom": 18, "magnetic_order": "none"}, "run_times": {"this_property": ["The learned potential PET-OMat, first guess at the structure, which DFT may not use (11 atoms): 9 s on 4 vCPUs (AMD EPYC).", "The learned potential PET-OMat, screening and relaxations of candidate slabs, 3 runs (at most 112 atoms): from 28 s (1 face) to 4.6 min (15 faces) on 16 vCPUs (AMD EPYC), summing to 6.0 min.", "r²SCAN relaxation in a fixed cell, 3 runs (cell with vacuum): from 15 s (11 atoms, 144 k-points, 5 steps) to 86 s (55 atoms, 36 k-points, 6 steps) on 16 vCPUs (Intel Xeon), summing to 2.8 min.", "r²SCAN single point, 5 runs: from 11 s (11 atoms, 2,268 k-points) to 59 s (55 atoms, 65 k-points, cell with vacuum) on 16 vCPUs, summing to 3.0 min.", "r²SCAN single point (11 atoms, 324 k-points, cell with vacuum): 47 s on 4 vCPUs (Intel Xeon).", "Together these used 3.2 vCPU-hours.", "These runs were for 3 cuts of its faces together."]}}